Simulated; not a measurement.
{"formula": "HoCr6Ge6", "space_group": "Amm2", "property": "magnetic ground state among collinear orders", "method": {"name": "r²SCAN", "program": "our DFT code", "known_error": "On metals of V to Ni other than oxides and halides in our tests, it told rightly whether a magnet has a net moment or is an antiferromagnet in 82 of 96, made strong magnets' net moments 14% too large on average, and gave moments to 13 of 22 that have no magnetic order. Its competing phases and elements may have used one too. Put on one zero, their energies agreed within 0.13 meV per atom in nine of ten, but about one magnetic run in fifty ended in another state."}, "notes": ["The moments are spins alone, and a site's is that within a sphere whose radius is about 0.4 of its atom's shortest bond.", "A label such as Cr1 counts that element's sites, in the structure's order.", "Ho is calculated as trivalent, with its 4f electrons held in the core, so their moment and levels are left out. Its PAW file is pslibrary's, regenerated with an added f projector that was set by agreement with VASP.", "r²SCAN puts the magnetic metals Cr, Fe and Co too low in energy beside many of their compounds, so one that has been made can seem unstable, most of all where that element is among its competing phases.", "r²SCAN can give a metal moments that are too large, or that the real one lacks, and can choose the wrong order.", "r²SCAN's large moments on Cr made several metals' volumes over 5% too large in our tests."], "caution": "Some of these results are doubtful; see the notes after them.", "values": {"magnetic_order_without_4f_moments": "antiferromagnetic", "kind_of_order_is_decided_in_this_method": true, "net_moment_without_4f_moments_μB_per_formula_unit": 0.0, "site_moments_without_4f_moments_μB": {"Ho": [0.04, -0.04], "Cr1": [2.8, -2.8], "Cr2": [2.73, -2.73], "Ge2": [0.04, -0.04], "Ge3": [0.04, -0.04], "Ge1": [0.05, -0.05]}, "list_of_orders": [{"order": "the ground state's order (spins opposed in 2/3 of the Cr–Cr pairs at 2.67 Å, none at 4.12 Å, none at 4.16 Å and 1/3 at 4.62 Å)", "energy_meV_per_magnetic_atom": -264}, {"order": "spins opposed in 2/3 of the Cr–Cr pairs at 2.67 Å, none at 4.12 Å, all at 4.16 Å and 1/3 at 4.62 Å", "energy_meV_per_magnetic_atom": -240}, {"order": "spins opposed in 2/3 of the Cr–Cr pairs at 2.67 Å, none at 4.12 Å, none at 4.16 Å and 2/3 at 4.62 Å", "energy_meV_per_magnetic_atom": -235}, {"order": "spins opposed in 2/3 of the Cr–Cr pairs at 2.67 Å, all at 4.12 Å, none at 4.16 Å and 1/3 at 4.62 Å", "energy_meV_per_magnetic_atom": -199}, {"order": "parallel spins", "energy_meV_per_magnetic_atom": 0}]}, "structure": {"cell": {"a": 8.276, "b": 9.348, "c": 5.276}, "sites": [["Ho", "2a", 0, 0, 0], ["Cr", "4c", 0.2527, 0, 0.4789], ["Cr", "8f", 0.2505, 0.2437, 0.2613], ["Ge", "4c", 0.3466, 0, 0.9792], ["Ge", "4d", 0, 0.1619, 0.5073], ["Ge", "4e", 0.5, 0.1646, 0.5137]], "relaxed_in": "r²SCAN", "starting_structure": "a calculated one from the Materials Project"}, "ground_state": {"method": "r²SCAN", "program": "our DFT code", "energy_above_hull_meV_per_atom": 9}, "notes_on_the_results": {"notes": ["By their coarse meshes of k-points, the list's energies can be several meV off.", "The crystal's relaxation began in space group P6/mmm with 13 atoms in the primitive cell, and didn't keep that symmetry.", "One compound that might be among its lowest competing phases, Cr₁₁Ge₈ (from the Materials Project, space group Pnma, with 76 atoms in its primitive cell), went uncalculated, so the energy above the hull may be too low.", "Spins are opposed in all of the Cr1–Cr2 pairs at 2.55 Å and in all of the Cr2–Cr2 pairs at 2.64 Å. The spins form (001) layers 1.1 to 1.5 Å apart, two up and two down. In the usual hexagonal axes of the undistorted crystal, they are (110) layers.", "This is the lowest state found from 30 collinear starts. The list's distances and energies, per Cr, are from rougher runs with fewer k-points, on one structure close to the final one. With the two compared states relaxed and with the full k-points, this state lies 248 meV per Cr below parallel spins. The list leaves out further states, from −194 up.", "By our own fit to the orders' energies, the Cr–Cr pairs at 2.67 Å favour opposed spins, yet this order has 1/3 of them parallel. So a non-collinear order, which this search leaves out, is likely to be lower."]}}